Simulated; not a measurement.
{"formula": "BaSm2ZnO5", "space_group": "Pnma", "property": "relaxed structure and ground state", "method": {"name": "r²SCAN", "program": "our DFT code", "in_general": "The crystal is relaxed with density functional theory in our DFT code, a plane-wave PAW code, using r²SCAN, a meta-GGA functional, with spin. DFT starts from a learned potential's guess (PET-MAD or PET-OMat) where that lies near the starting structure, and from the starting structure too where the guess goes far. A few collinear magnetic orders are tried wherever a moment survives, and the relaxation keeps the starting symmetry unless such an order lowers it. All this is at 0 K, for perfectly ordered crystals, without zero-point energy, spin–orbit coupling, a Hubbard U or long-range dispersion forces.", "caveats": ["Sm's empty 4f level may really lie below the conduction band, and narrow the gap.", "Holding 4f in the core leaves false steps in formation energy. Beyond La's own error against measurement, our sesquioxides in plain r²SCAN are bound too weakly by 0.4 eV for each Pr, 0.25 for Nd and 0.1 for Sm, and too strongly by up to 0.1 for Tb to Er and 0.2 for Tm.", "The steps are smaller in alloys. The energy above competing phases mostly cancels these steps. A frozen 4f shell overstates the lanthanides' contraction. In our r²SCAN tests against measured cells, insulators' volumes were typically 2% too large with Pr or Nd and 1 to 2% too small with Dy to Tm, against 0.5% too large with Y, La or Lu.", "Our PAW files hold the 4f electrons of Sm in the core, as those of a trivalent ion, so its 4f moments and levels are left out unless a method treats that shell by name."]}, "notes": ["Sm is calculated as trivalent, with its 4f electrons held in the core, so their moment and levels are left out. Its PAW file is pslibrary's, regenerated by Quantum ESPRESSO 7.5's atomic code with an added f projector that was set by agreement with VASP.", "Holding 4f in the core leaves false steps in formation energy. Beyond La's own error against measurement, our sesquioxides in plain r²SCAN are bound too weakly by 0.4 eV for each Pr, 0.25 for Nd and 0.1 for Sm, and too strongly by up to 0.1 for Tb to Er and 0.2 for Tm. Gd's and Lu's, with 4f in the valence, are 0.15 and 0.2 too weak on that scale. The steps are smaller in alloys. The energy above competing phases mostly cancels these steps. A frozen 4f shell overstates the lanthanides' contraction. In our r²SCAN tests against measured cells, insulators' volumes were typically 2% too large with Pr or Nd and 1 to 2% too small with Dy to Tm, against 0.5% too large with Y, La or Lu. Sm's empty 4f level may really lie below the conduction band, and narrow the gap."], "structure": {"cell": {"a": 12.556, "b": 5.808, "c": 7.204}, "sites": [["Ba", "4c", 0.0988, 0.25, 0.0764], ["Sm", "4c", 0.2074, 0.25, 0.6186], ["Sm", "4c", 0.4251, 0.25, 0.8989], ["Zn", "4c", 0.3498, 0.25, 0.3089], ["O", "4c", 0.4011, 0.25, 0.5676], ["O", "8d", 0.0654, 0.5065, 0.6691], ["O", "8d", 0.2247, 0.0048, 0.3532]], "relaxed_in": "r²SCAN", "starting_structure": "a measured one from the Crystallography Open Database", "before_relaxation": {"space_group": "Pnma", "cell": {"a": 12.588, "b": 5.812, "c": 7.204}, "sites": [["Ba", "4c", 0.0988, 0.25, 0.0754], ["Sm", "4c", 0.208, 0.25, 0.6186], ["Sm", "4c", 0.425, 0.25, 0.8965], ["Zn", "4c", 0.3501, 0.25, 0.311], ["O", "4c", 0.4004, 0.25, 0.5663], ["O", "8d", 0.0708, 0.5226, 0.6692], ["O", "8d", 0.2174, 0.002, 0.3566]]}}, "values": {"volume_Å3_per_atom": 14.59, "density_g_per_cm3": 7.38, "band_gap_eV": 3.53, "least_direct_gap_eV": 3.53, "magnetic_order_without_4f_moments": "none"}, "measured": ["Measured at an unlisted temperature: a = 12.588 Å, b = 5.812 Å and c = 7.204 Å (Kaduk et al., Journal of Research of the National Institute of Standards and Technology, 1999; COD 1521347). The relaxed volume is 0.3% smaller. In the measured cell, the relaxed fractional coordinates put every atom within 0.12 Å of its measured place."], "notes_on_the_results": {"notes": ["Relaxed BaSm₂ZnO₅: space group Pnma, 36 atoms in the primitive cell, 14.59 Å³ per atom, 7.38 g/cm³", "Neighbours: Ba has 11 O at 2.69 to 3.32 Å and 1 Zn at 3.23 Å. Sm1 and Sm2 have 7 O at 2.35 to 2.46 Å and 1 Zn at 2.86 to 3.10 Å. Zn has 5 O (1 at 1.97, 2 at 2.04 and 2 at 2.14 Å) and 2 Sm at 2.86 and 3.10 Å [ZnO₅ square pyramid]. O1 has 1 Zn at 1.97 Å, 2 Sm at 2.41 and 2.46 Å and 3 Ba (1 at 2.69 and 2 at 2.90 Å). O2 and O3 have 1 Zn at 2.04 to 2.14 Å, 3 Sm at 2.35 to 2.42 Å and 2 Ba at 2.92 to 3.32 Å. The shortest Sm–Sm distance is 3.40 Å, Ba–Sm 3.57 Å and Ba–Ba 3.97 Å.", "Formation energy: −3.096 eV per atom, from bcc Ba (space group Im-3m), rhombohedral Sm (space group R-3m), hcp Zn (space group P6_3/mmc) and O₂ molecules.", "Magnetism: no moments survive from a start with parallel spins. Sm's 4f moment is left out, since its 4f electrons are held in the core.", "Band gap (r²SCAN): 3.53 eV, direct, at Γ."]}, "run_times": {"this_calculation": ["The learned potential PET-OMat, first guess at the structure, which DFT may not use (36 atoms): 8 s on 4 vCPUs (Intel Xeon).", "Our DFT code, r²SCAN single point (36 atoms, 16 k-points, spin-polarised): 28 s on 4 vCPUs (AMD EPYC).", "Our DFT code, r²SCAN single point (36 atoms, 105 k-points): 12 s on 16 vCPUs (AMD EPYC).", "Our DFT code, r²SCAN relaxation (36 atoms, 16 k-points, 5 steps): 11 s on 16 vCPUs (AMD EPYC).", "Our DFT code, r²SCAN single point with band energies, 3 runs (36 atoms, 16 k-points): from 9 s (bands at 15 k-points) to 28 s (bands at 12 k-points) on 16 vCPUs, summing to 56 s.", "Our DFT code, r²SCAN single point with band energies (36 atoms, 16 k-points, bands at 6 k-points): 19 s on 4 vCPUs (AMD EPYC).", "Together these used 25 vCPU-minutes."]}}